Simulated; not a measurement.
{"formula": "RuO2", "space_group": "Pa-3", "property": "the elastic constants, and the bulk, shear and Young's moduli", "method": {"name": "small strains, starting from the crystal as relaxed in PBE", "program": "our DFT code", "run_in": "PBE", "as_run": ["Our DFT code strained the relaxed crystal, in PBE."], "in_general": "The cell is strained slightly along each independent direction, its atoms are relaxed, and the elastic constants are read from the stresses, in the ground state's own method and magnetic order. The moduli are Hill's means for a dense polycrystal at 0 K. They say how a perfect crystal gives at first, and nothing of when it yields or breaks. Our DFT code, VASP or ABINIT gives the forces and stresses, and our own scripts fit the constants to them. Outside our DFT code they also relax the atoms, and they correct VASP's stress for its cutoff."}, "notes": ["Our DFT code strained the relaxed crystal, in PBE."], "structure": {"cell": {"a": 4.874}, "sites": [["Ru", "4a", 0, 0, 0], ["O", "8c", 0.3504, 0.3504, 0.3504]], "relaxed_in": "PBE", "starting_structure": "a calculated one from the Materials Project"}, "values": {"bulk_modulus_in_GPa": 281, "shear_modulus_in_GPa": 150, "Young's_modulus_in_GPa": 381}, "notes_on_the_results": {"notes": ["Elastic constants in GPa (atoms relaxed under strains of about 2%): C₁₁ = 462, C₁₂ = 190, C₄₄ = 160.", "A polycrystal, by Hill's mean: bulk modulus 281 GPa, shear modulus 150 GPa, Young's modulus 381 GPa, Poisson's ratio 0.27."]}, "run_times": {"this_calculation": ["Our DFT code, PBE relaxation in a fixed cell for the elastic constants, 2 runs (12 atoms, 14×14×14 k-mesh, 4 steps): 89 to 94 s each on 16 vCPUs (Intel Xeon)."]}}